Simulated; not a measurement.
{"formula": "Mg2MnSe3", "space_group": "Imm2", "property": "quasiparticle band gap", "method": {"name": "G₀W₀ from r²SCAN, without phonons or spin–orbit coupling, but for the values that name the coupling", "program": "VASP 6.6.1", "known_error": "In our tests on 16 magnetic insulators of 3d metals, G₀W₀ from r²SCAN missed the measured gap, mostly an optical one, by 0.35 eV on average and by 1.1 at worst, and was usually too narrow."}, "notes": ["Whether the gap is direct is judged in the zone of the magnetic cell, which is twice as large as the crystal's primitive cell and folds its bands.", "Excitations within a partly filled d shell can absorb light far below this gap.", "VASP gives the quasiparticle levels, in the ground state's magnetic order, and our own scripts extrapolate them in k-points and basis and interpolate them between k-points.", "The remaining notes are on the crystal's structure and ground state.", "r²SCAN+rVV10 can choose the wrong magnetic order, or give one to a crystal that really has none."], "caution": "Some of these results are doubtful; see the notes after them.", "structure": {"cell": {"a": 4.164, "b": 12.519, "c": 5.9}, "sites": [["Mg", "4d", 0, 0.3338, 0], ["Mn", "2a", 0, 0, -0.0005], ["Se", "2b", 0, 0.5, 0.2555], ["Se", "4d", 0, 0.1653, 0.2475]], "relaxed_in": "r²SCAN+rVV10", "starting_structure": "a calculated one from the Alexandria database"}, "values": {"band_gap_eV": 3.92, "gap_type": "indirect, but nearly direct", "least_direct_gap_eV": 3.93, "numerical_error_eV": 0.16, "band_gap_with_spin_orbit_eV": 3.86, "band_gap_in_r²SCAN_eV": 2.88, "quasiparticle_weight_at_valence_top": 0.76, "quasiparticle_weight_at_conduction_bottom": 0.81}, "ground_state": {"method": "r²SCAN+rVV10", "program": "our DFT code", "energy_above_hull_meV_per_atom": 32, "band_gap_eV": 2.8, "magnetic_order": "antiferromagnetic"}, "notes_on_the_results": {"notes": ["Other k-points, in another valley or along a flat band, lie so near an edge in energy that whether the gap is direct is too close to tell.", "By their charge within the atoms' spheres, the states at the top are 38% Se p and 24% Mn d, and those at the bottom 28% Se s. At the bottom, most of the charge lies between the spheres. At the k-points that were calculated, the lowest empty level with 35% or more of its charge in d orbitals lies 0.47 eV above the bottom. It has 38% in them, with most on Mn. In r²SCAN a d level is the lowest. The bands are mixed, so counting d levels from another share moves G₀W₀'s margin, to 0.88 eV from 50%. In these runs r²SCAN's own gap is 2.88 eV. The electrons' permittivity ε∞, in the RPA on r²SCAN's orbitals, is 4.3 on the finest mesh. The quasiparticles' weights Z are 0.76 at the top and 0.81 at the bottom.", "Convergence: meshes of 3, 8 and 15 k-points, with the screening and the empty bands cut off at 100 eV, put the two edge states 3.77 eV apart. Extrapolating the mesh changes that by +0.01 eV, and extrapolating the basis by +0.14 eV. These steps are numerical, and only their sum is G₀W₀'s gap. The basis's effect was found on a coarse mesh, in the chemical cell with parallel spins, with cutoffs of up to 360 eV, and carried to these states by a fit on their orbitals. The gap's numerical error is about ±0.16 eV, mostly from the basis.", "With spin–orbit coupling and the spins along c, the gap is 3.86 eV and the lowest empty d level lies 0.47 eV above the bottom. The shifts are those of like states in self-consistent r²SCAN+U, at the edges' k-points and others near them in energy. That run has a U of 4 eV, starts from the collinear filling of the d orbitals, and tries no other."]}, "run_times": {"this_property": ["Our DFT code, r²SCAN+rVV10 single point with band energies (12 atoms, 147 k-points, bands at 3 k-points, spin-polarised): 11 s on 16 vCPUs (AMD EPYC)."]}}